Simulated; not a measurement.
{"pair": "F–Al", "atomic_numbers": [9, 13], "series": ["Short-range repulsion between F and another atom", "Short-range repulsion between Al and another atom"], "about": "The energy of two neutral atoms as they're pushed together, over that of the separate atoms in the same method. It sets how an ion scatters and slows in plasma etching, sputtering and implantation. Each value is that of the lowest electronic state found with the nuclei at rest. A real collision can be too fast to stay in that state, and can eject electrons, and in a solid the neighbours change the last few eV.", "method": "All-electron calculations in PySCF, spin-unrestricted, with scalar relativity (spin-free X2C), Gaussian nuclei, density fitting and no spin–orbit coupling. The basis is Dyall's uncontracted all-electron triple-zeta one, to which we added even-tempered diffuse functions, and d and f functions in its gaps. It has no counterpoise correction. Of the functionals, r²SCAN is the main one, and only ωB97M-V has a term for dispersion.", "search": "At each distance r²SCAN searched the spins and the numbers of filled σ, π, δ and φ orbitals, in the like double-zeta basis, with real orbitals and the symmetry C2v. It moved one electron at a time, tried the neighbouring distances' configurations and orbitals, and tried opposite spins on the two atoms. The other methods ranked up to twelve of its configurations within 2 eV of its lowest, in that basis. Its own lowest few and each of theirs were then run in the triple-zeta basis, where each method gives its lowest. They all start from r²SCAN's orbitals, so they can miss a state that it puts higher or lacks, as where Hartree–Fock would part the two spins further, or slide into another of the same symmetry. No solution's stability was tested, so one may be a saddle point, and too high. For each free atom, up to eight within 2 eV were run in every method. A d-block atom was also run from every high-spin filling of its s and d orbitals, and of their hybrids. Under about 100 eV, Hartree–Fock then made a like search of its own for the pair, and gives the lower of its two results. MP2 and CCSD(T) weren't run on that search's states.", "correlated_methods": "CCSD(T) is unrestricted MP2 in the triple-zeta basis, plus the difference between CCSD(T) and MP2 in the double-zeta one, without its highest empty orbitals. For the pair it's the lowest over the configurations that are lowest in r²SCAN, ωB97M-V or MP2. A run with an amplitude over 0.6 has broken down, and isn't counted, for the pair or for an atom. CCSD(T) also needs the same Hartree–Fock determinant in both bases. So under 100 eV it isn't given where a jump in the difference between their MP2 correlation energies suggests otherwise, as at about 0.2% of points. MP2 and CCSD(T) correlate all 22 electrons.", "formulas": "ZBL, Kr–C and Molière aren't calculations of this pair. They're the general screened Coulomb formulas that simulators of sputtering and implantation use, with the last two on Firsov's screening length, as in SDTrimSP's manual (Mutzke et al., report IPP 2019-02).", "numerical_checks": "A sample of 89 pairs was searched again, about twice as widely. Atoms with open d shells are the hardest to search, and there is one such atom in 39 of those pairs, and two in 14. Of the sample's 1845 distances, the second search was over 0.05 eV lower at 5 (at worst by 0.08 eV, for Mg–La at 2.2 Å, or 4% of its energy of 2.11 eV), and the first at 4 (at worst by 0.12 eV, for Br–Zr at 2 Å, or 7.1% of its energy of -1.67 eV). At 24 test geometries of 12 pairs, a much finer grid, exact integrals on the same density, and dropping fewer nearly dependent functions each moved r²SCAN's repulsion by at most 0.004 eV, and at most 0.7%.", "lab_check": "This sort of pair hasn't been checked against measurements, which we have only for pairs of noble gases. Pairs of noble gases missed our check against 26 curves of 14 pairs, which were fitted to the scattering of fast beams between 1954 and 1974, and mostly come from one review (Leonas, Sov. Phys. Usp. 15, 266 (1973)). At the middles of those curves, from 0.4 to 78 eV, r²SCAN's closest approach is off by a mean 5.4% (the mark was 5%, the signed mean is +3.7% and the worst 13%), CCSD(T)'s by 5.4% and the ZBL formula's by 9.7%. In its changes between pairs, of a mean 0.61 Å, r²SCAN is off by 21% (the mark was a third), with the right sign in 219 of the 222 over 0.1 Å.", "free_atoms_in_r²SCAN": {"F": {"spin": 1, "highest_filled_level_eV": -10.77}, "Al": {"spin": 1, "highest_filled_level_eV": -3.33}}, "energies_eV": [{"distance_Å": 0.1, "r²SCAN": 8851.7, "LDA": 8843.1, "PBE0": 8851.6, "ωB97M-V": 8854.4, "Hartree–Fock": 8858.1, "MP2": 8853.0, "CCSD(T)": 8853.7, "ZBL": 8484.3, "Kr–C": 8893.8, "Molière": 8485.9}, {"distance_Å": 0.125, "r²SCAN": 6215.5, "LDA": 6206.5, "PBE0": 6214.9, "ωB97M-V": 6217.2, "Hartree–Fock": 6222.6, "MP2": 6216.3, "CCSD(T)": 6217.2, "ZBL": 5924.3, "Kr–C": 6239.2, "Molière": 5965.1}, {"distance_Å": 0.15, "r²SCAN": 4596.7, "LDA": 4587.5, "PBE0": 4595.9, "ωB97M-V": 4598.1, "Hartree–Fock": 4603.9, "MP2": 4597.6, "CCSD(T)": 4598.4, "ZBL": 4341.2, "Kr–C": 4597.4, "Molière": 4401.8}, {"distance_Å": 0.2, "r²SCAN": 2774.9, "LDA": 2766.7, "PBE0": 2774.5, "ωB97M-V": 2776.3, "Hartree–Fock": 2782.0, "MP2": 2776.8, "CCSD(T)": 2777.4, "ZBL": 2558.4, "Kr–C": 2750.2, "Molière": 2641.6}, {"distance_Å": 0.25, "r²SCAN": 1788.9, "LDA": 1782.1, "PBE0": 1788.8, "ωB97M-V": 1790.3, "Hartree–Fock": 1795.5, "MP2": 1790.8, "CCSD(T)": 1791.3, "ZBL": 1634.1, "Kr–C": 1790.2, "Molière": 1731.5}, {"distance_Å": 0.3, "r²SCAN": 1190.8, "LDA": 1185.0, "PBE0": 1190.4, "ωB97M-V": 1191.8, "Hartree–Fock": 1195.7, "MP2": 1191.9, "CCSD(T)": 1192.3, "ZBL": 1101.0, "Kr–C": 1231.2, "Molière": 1206.0}, {"distance_Å": 0.35, "r²SCAN": 814.9, "LDA": 809.9, "PBE0": 814.4, "ωB97M-V": 815.6, "Hartree–Fock": 818.3, "MP2": 815.5, "CCSD(T)": 815.7, "ZBL": 771.2, "Kr–C": 880.1, "Molière": 878.1}, {"distance_Å": 0.4, "r²SCAN": 573.4, "LDA": 569.0, "PBE0": 572.9, "ωB97M-V": 574.0, "Hartree–Fock": 575.9, "MP2": 573.7, "CCSD(T)": 573.9, "ZBL": 556.8, "Kr–C": 647.5, "Molière": 661.2}, {"distance_Å": 0.45, "r²SCAN": 415.0, "LDA": 411.0, "PBE0": 414.5, "ωB97M-V": 415.5, "Hartree–Fock": 417.0, "MP2": 415.1, "CCSD(T)": 415.3, "ZBL": 412.0, "Kr–C": 487.1, "Molière": 510.7}, {"distance_Å": 0.5, "r²SCAN": 308.9, "LDA": 305.1, "PBE0": 308.4, "ωB97M-V": 309.3, "Hartree–Fock": 310.6, "MP2": 309.0, "CCSD(T)": 309.1, "ZBL": 311.1, "Kr–C": 373.1, "Molière": 402.5}, {"distance_Å": 0.6, "r²SCAN": 185.7, "LDA": 182.5, "PBE0": 185.3, "ωB97M-V": 186.0, "Hartree–Fock": 187.2, "MP2": 185.9, "CCSD(T)": 186.0, "ZBL": 186.2, "Kr–C": 228.6, "Molière": 261.0}, {"distance_Å": 0.7, "r²SCAN": 122.2, "LDA": 119.6, "PBE0": 122.0, "ωB97M-V": 122.6, "Hartree–Fock": 124.3, "MP2": 122.7, "CCSD(T)": 122.9, "ZBL": 117.2, "Kr–C": 146.5, "Molière": 176.3}, {"distance_Å": 0.8, "r²SCAN": 76.35, "LDA": 73.75, "PBE0": 76.17, "ωB97M-V": 76.21, "Hartree–Fock": 79.01, "MP2": 76.05, "CCSD(T)": 76.37, "ZBL": 76.65, "Kr–C": 97.32, "Molière": 122.3}, {"distance_Å": 0.9, "r²SCAN": 41.53, "LDA": 39.54, "PBE0": 41.39, "ωB97M-V": 41.39, "Hartree–Fock": 43.33, "MP2": 41.07, "CCSD(T)": 41.39, "ZBL": 51.61, "Kr–C": 66.5, "Molière": 86.45}, {"distance_Å": 1.0, "r²SCAN": 20.32, "LDA": 18.68, "PBE0": 20.28, "ωB97M-V": 20.21, "Hartree–Fock": 21.88, "MP2": 19.87, "CCSD(T)": 20.18, "ZBL": 35.57, "Kr–C": 46.5, "Molière": 61.99}, {"distance_Å": 1.1, "r²SCAN": 7.888, "LDA": 6.464, "PBE0": 7.913, "ωB97M-V": 7.782, "Hartree–Fock": 9.379, "MP2": 7.458, "CCSD(T)": 7.768, "ZBL": 24.99, "Kr–C": 33.14, "Molière": 44.94}, {"distance_Å": 1.2, "r²SCAN": 0.738, "LDA": -0.54, "PBE0": 0.807, "ωB97M-V": 0.63, "Hartree–Fock": 2.23, "MP2": 0.327, "CCSD(T)": 0.637, "ZBL": 17.84, "Kr–C": 23.99, "Molière": 32.87}, {"distance_Å": 1.3, "r²SCAN": -3.271, "LDA": -4.449, "PBE0": -3.173, "ωB97M-V": -3.387, "Hartree–Fock": -1.741, "MP2": -3.668, "CCSD(T)": -3.354, "ZBL": 12.92, "Kr–C": 17.59, "Molière": 24.21}, {"distance_Å": 1.4, "r²SCAN": -5.418, "LDA": -6.53, "PBE0": -5.303, "ωB97M-V": -5.548, "Hartree–Fock": -3.833, "MP2": -5.808, "CCSD(T)": -5.488, "ZBL": 9.472, "Kr–C": 13.04, "Molière": 17.94}], "closest_approach": {"about": "The turning point of a head-on collision with that energy in the centre-of-mass frame, by interpolating each method's energies.", "values": [{"energy_eV": 1, "distance_Å": {"r²SCAN": 1.195, "LDA": 1.172, "PBE0": 1.196, "ωB97M-V": 1.193, "Hartree–Fock": 1.225, "MP2": 1.188, "CCSD(T)": 1.193, "ZBL": 2.249, "Kr–C": 2.356, "Molière": 2.435}, "formulas'_errors_in_%_of_r²SCAN's_distance": {"ZBL": 88.2, "Kr–C": 97.1, "Molière": 103.8}, "of_the_methods_but_Hartree–Fock": {"spread_in_%_of_r²SCAN's_distance": 2.0, "against_ZBL": "all stop the atoms closer together"}}, {"energy_eV": 3, "distance_Å": {"r²SCAN": 1.162, "LDA": 1.142, "PBE0": 1.163, "ωB97M-V": 1.16, "Hartree–Fock": 1.186, "MP2": 1.156, "CCSD(T)": 1.16, "ZBL": 1.805, "Kr–C": 1.93, "Molière": 2.029}, "formulas'_errors_in_%_of_r²SCAN's_distance": {"ZBL": 55.4, "Kr–C": 66.1, "Molière": 74.6}, "of_the_methods_but_Hartree–Fock": {"spread_in_%_of_r²SCAN's_distance": 1.7, "against_ZBL": "all stop the atoms closer together"}}, {"energy_eV": 10, "distance_Å": {"r²SCAN": 1.079, "LDA": 1.065, "PBE0": 1.079, "ωB97M-V": 1.078, "Hartree–Fock": 1.093, "MP2": 1.074, "CCSD(T)": 1.077, "ZBL": 1.382, "Kr–C": 1.491, "Molière": 1.6}, "formulas'_errors_in_%_of_r²SCAN's_distance": {"ZBL": 28.2, "Kr–C": 38.3, "Molière": 48.3}, "of_the_methods_but_Hartree–Fock": {"spread_in_%_of_r²SCAN's_distance": 1.3, "against_ZBL": "all stop the atoms closer together"}}, {"energy_eV": 30, "distance_Å": {"r²SCAN": 0.948, "LDA": 0.939, "PBE0": 0.947, "ωB97M-V": 0.947, "Hartree–Fock": 0.956, "MP2": 0.946, "CCSD(T)": 0.947, "ZBL": 1.048, "Kr–C": 1.13, "Molière": 1.23}, "formulas'_errors_in_%_of_r²SCAN's_distance": {"ZBL": 10.5, "Kr–C": 19.2, "Molière": 29.7}, "of_the_methods_but_Hartree–Fock": {"spread_in_%_of_r²SCAN's_distance": 0.9, "against_ZBL": "all stop the atoms closer together"}}, {"energy_eV": 100, "distance_Å": {"r²SCAN": 0.745, "LDA": 0.739, "PBE0": 0.744, "ωB97M-V": 0.745, "Hartree–Fock": 0.75, "MP2": 0.745, "CCSD(T)": 0.746, "ZBL": 0.736, "Kr–C": 0.793, "Molière": 0.857}, "formulas'_errors_in_%_of_r²SCAN's_distance": {"ZBL": -1.1, "Kr–C": 6.5, "Molière": 15.1}, "of_the_methods_but_Hartree–Fock": {"spread_in_%_of_r²SCAN's_distance": 0.9, "against_ZBL": "all stop the atoms farther apart"}}, {"energy_eV": 300, "distance_Å": {"r²SCAN": 0.505, "LDA": 0.503, "PBE0": 0.505, "ωB97M-V": 0.505, "Hartree–Fock": 0.506, "MP2": 0.505, "CCSD(T)": 0.505, "ZBL": 0.507, "Kr–C": 0.543, "Molière": 0.567}, "formulas'_errors_in_%_of_r²SCAN's_distance": {"ZBL": 0.3, "Kr–C": 7.5, "Molière": 12.1}, "of_the_methods_but_Hartree–Fock": {"spread_in_%_of_r²SCAN's_distance": 0.5, "against_ZBL": "all stop the atoms closer together"}}, {"energy_eV": 1000, "distance_Å": {"r²SCAN": 0.3226, "LDA": 0.3219, "PBE0": 0.3225, "ωB97M-V": 0.3227, "Hartree–Fock": 0.3231, "MP2": 0.3227, "CCSD(T)": 0.3227, "ZBL": 0.313, "Kr–C": 0.3304, "Molière": 0.3288}, "formulas'_errors_in_%_of_r²SCAN's_distance": {"ZBL": -3.0, "Kr–C": 2.4, "Molière": 1.9}, "of_the_methods_but_Hartree–Fock": {"spread_in_%_of_r²SCAN's_distance": 0.3, "against_ZBL": "all stop the atoms farther apart"}}, {"energy_eV": 3000, "distance_Å": {"r²SCAN": 0.1917, "LDA": 0.1914, "PBE0": 0.1917, "ωB97M-V": 0.1917, "Hartree–Fock": 0.1919, "MP2": 0.1918, "CCSD(T)": 0.1918, "ZBL": 0.1839, "Kr–C": 0.1908, "Molière": 0.1865}, "formulas'_errors_in_%_of_r²SCAN's_distance": {"ZBL": -4.0, "Kr–C": -0.5, "Molière": -2.7}, "of_the_methods_but_Hartree–Fock": {"spread_in_%_of_r²SCAN's_distance": 0.2, "against_ZBL": "all stop the atoms farther apart"}}]}, "momentum_transfer_cross_section": {"about": "The classical scattering integral of 1 − cos θ over the impact area, at that energy in the centre-of-mass frame, by our own quadrature. A calculated curve counts only where it's positive, so the pair's attraction is left out. The nuclear stopping is the energy that the moving atom loses to one at rest, integrated over the impact area, and so is that area times half its loss in a head-on collision. It's for the elements' mean masses, and leaves out electronic stopping.", "values": [{"energy_eV": 100, "area_Å²": {"r²SCAN": 2.11, "LDA": 2.08, "PBE0": 2.11, "ωB97M-V": 2.11, "Hartree–Fock": 2.14, "MP2": 2.11, "CCSD(T)": 2.11, "ZBL": 2.15, "Kr–C": 2.5, "Molière": 2.96}, "formulas'_errors_in_%_of_r²SCAN's_area": {"ZBL": 1.9, "Kr–C": 18.5, "Molière": 40.3}, "nuclear_stopping": {"F on Al": {"energy_in_the_laboratory_eV": 170, "eV_Å²": {"r²SCAN": 175.0, "ZBL": 178.0}}, "Al on F": {"energy_in_the_laboratory_eV": 242, "eV_Å²": {"r²SCAN": 248.0, "ZBL": 253.0}}}}, {"energy_eV": 300, "area_Å²": {"r²SCAN": 1.1, "LDA": 1.09, "PBE0": 1.1, "ωB97M-V": 1.1, "Hartree–Fock": 1.11, "MP2": 1.1, "CCSD(T)": 1.1, "ZBL": 1.07, "Kr–C": 1.23, "Molière": 1.4}, "formulas'_errors_in_%_of_r²SCAN's_area": {"ZBL": -2.9, "Kr–C": 12.3, "Molière": 27.3}, "nuclear_stopping": {"F on Al": {"energy_in_the_laboratory_eV": 511, "eV_Å²": {"r²SCAN": 273.0, "ZBL": 265.0}}, "Al on F": {"energy_in_the_laboratory_eV": 726, "eV_Å²": {"r²SCAN": 387.0, "ZBL": 376.0}}}}, {"energy_eV": 1000, "area_Å²": {"r²SCAN": 0.454, "LDA": 0.451, "PBE0": 0.454, "ωB97M-V": 0.454, "Hartree–Fock": 0.455, "MP2": 0.454, "CCSD(T)": 0.454, "ZBL": 0.437, "Kr–C": 0.495, "Molière": 0.513}, "formulas'_errors_in_%_of_r²SCAN's_area": {"ZBL": -3.7, "Kr–C": 9.1, "Molière": 13.0}, "nuclear_stopping": {"F on Al": {"energy_in_the_laboratory_eV": 1704, "eV_Å²": {"r²SCAN": 375.0, "ZBL": 361.0}}, "Al on F": {"energy_in_the_laboratory_eV": 2420, "eV_Å²": {"r²SCAN": 533.0, "ZBL": 513.0}}}}, {"energy_eV": 3000, "area_Å²": {"r²SCAN": 0.18, "LDA": 0.18, "PBE0": 0.18, "ωB97M-V": 0.181, "Hartree–Fock": 0.181, "MP2": 0.181, "CCSD(T)": 0.181, "ZBL": 0.167, "Kr–C": 0.183, "Molière": 0.178}, "formulas'_errors_in_%_of_r²SCAN's_area": {"ZBL": -7.7, "Kr–C": 1.3, "Molière": -1.2}, "nuclear_stopping": {"F on Al": {"energy_in_the_laboratory_eV": 5112, "eV_Å²": {"r²SCAN": 447.0, "ZBL": 413.0}}, "Al on F": {"energy_in_the_laboratory_eV": 7261, "eV_Å²": {"r²SCAN": 635.0, "ZBL": 586.0}}}}]}, "electronic_states": {"about": "In r²SCAN. The screening is the energy as a share of the bare nuclei's repulsion. The spin is the excess of electrons with one spin over those with the other, or 2S. Where S² is well over S(S + 1), the determinant mixes several spin states, and its spin needn't be the true ground state's. Other methods' spins are given where their lowest configuration's differs. A dipole is positive if the second atom's end is. The next configuration's energy is over the lowest's, and is given only where one that was run lies within 1 eV. It has to differ in its numbers of σ, π, δ or φ electrons, or of doubly filled orbitals.", "values": [{"distance_Å": 0.1, "screening": 0.525, "electrons": "12 σ, 10 π", "spin": 2, "S²": 2.4, "highest_filled_level_eV": -2.18, "dipole_D": 1.94, "spin_in_other_methods": {"PBE0": 4, "Hartree–Fock": 4, "MP2": 4, "CCSD(T)": 4}, "next_configuration_eV": 0.33, "starts_tried": 18}, {"distance_Å": 0.125, "screening": 0.461, "electrons": "12 σ, 10 π", "spin": 2, "S²": 2.0, "highest_filled_level_eV": -1.63, "dipole_D": -0.78, "starts_tried": 11}, {"distance_Å": 0.15, "screening": 0.409, "electrons": "12 σ, 10 π", "spin": 2, "S²": 2.01, "highest_filled_level_eV": -2.89, "dipole_D": -1.24, "starts_tried": 11}, {"distance_Å": 0.2, "screening": 0.329, "electrons": "12 σ, 10 π", "spin": 2, "S²": 2.01, "highest_filled_level_eV": -6.74, "dipole_D": -1.42, "starts_tried": 7}, {"distance_Å": 0.25, "screening": 0.265, "electrons": "12 σ, 10 π", "spin": 2, "S²": 2.02, "highest_filled_level_eV": -8.1, "dipole_D": -1.58, "starts_tried": 7}, {"distance_Å": 0.3, "screening": 0.212, "electrons": "12 σ, 10 π", "spin": 2, "S²": 2.02, "highest_filled_level_eV": -6.74, "dipole_D": -2.58, "starts_tried": 9}, {"distance_Å": 0.35, "screening": 0.169, "electrons": "12 σ, 10 π", "spin": 2, "S²": 2.02, "highest_filled_level_eV": -6.23, "dipole_D": -3.26, "starts_tried": 9}, {"distance_Å": 0.4, "screening": 0.136, "electrons": "12 σ, 10 π", "spin": 2, "S²": 2.02, "highest_filled_level_eV": -5.66, "dipole_D": -3.58, "starts_tried": 9}, {"distance_Å": 0.45, "screening": 0.111, "electrons": "12 σ, 10 π", "spin": 2, "S²": 2.02, "highest_filled_level_eV": -5.23, "dipole_D": -3.69, "starts_tried": 11}, {"distance_Å": 0.5, "screening": 0.0917, "electrons": "12 σ, 10 π", "spin": 2, "S²": 2.02, "highest_filled_level_eV": -4.87, "dipole_D": -3.72, "starts_tried": 10}, {"distance_Å": 0.6, "screening": 0.0661, "electrons": "12 σ, 10 π", "spin": 2, "S²": 2.01, "highest_filled_level_eV": -4.32, "dipole_D": -3.71, "starts_tried": 11}, {"distance_Å": 0.7, "screening": 0.0508, "electrons": "12 σ, 10 π", "spin": 2, "S²": 2.02, "highest_filled_level_eV": -3.85, "dipole_D": -3.45, "starts_tried": 11}, {"distance_Å": 0.8, "screening": 0.0363, "electrons": "14 σ, 8 π", "spin": 0, "S²": 0.0, "highest_filled_level_eV": -3.08, "dipole_D": 0.42, "next_configuration_eV": 0.67, "starts_tried": 9}, {"distance_Å": 0.9, "screening": 0.0222, "electrons": "14 σ, 8 π", "spin": 0, "S²": 0.0, "highest_filled_level_eV": -5.01, "dipole_D": -0.88, "starts_tried": 8}, {"distance_Å": 1.0, "screening": 0.0121, "electrons": "14 σ, 8 π", "spin": 0, "S²": 0.0, "highest_filled_level_eV": -5.37, "dipole_D": -0.95, "starts_tried": 6}, {"distance_Å": 1.1, "screening": 0.00515, "electrons": "14 σ, 8 π", "spin": 0, "S²": 0.0, "highest_filled_level_eV": -5.51, "dipole_D": -0.81, "starts_tried": 6}, {"distance_Å": 1.2, "screening": 0.000525, "electrons": "14 σ, 8 π", "spin": 0, "S²": 0.0, "highest_filled_level_eV": -5.64, "dipole_D": -0.58, "starts_tried": 6}, {"distance_Å": 1.3, "screening": -0.00252, "electrons": "14 σ, 8 π", "spin": 0, "S²": 0.0, "highest_filled_level_eV": -5.78, "dipole_D": -0.27, "starts_tried": 6}, {"distance_Å": 1.4, "screening": -0.0045, "electrons": "14 σ, 8 π", "spin": 0, "S²": 0.0, "highest_filled_level_eV": -5.93, "dipole_D": 0.1, "starts_tried": 6}]}, "convergence_with_the_basis": [{"distance_Å": 0.2, "r²SCAN_eV": {"double_zeta": 2793.4, "triple_zeta": 2774.9, "quadruple_zeta": 2774.4}, "triple_over_quadruple_in_%": 0.0}, {"distance_Å": 0.5, "r²SCAN_eV": {"double_zeta": 312.2, "triple_zeta": 308.9, "quadruple_zeta": 308.7}, "triple_over_quadruple_in_%": 0.1}, {"distance_Å": 0.9, "r²SCAN_eV": {"double_zeta": 41.79, "triple_zeta": 41.53, "quadruple_zeta": 41.52}, "triple_over_quadruple_in_%": 0.0}, {"distance_Å": 1.1, "r²SCAN_eV": {"double_zeta": 7.995, "triple_zeta": 7.888, "quadruple_zeta": 7.884}, "triple_over_quadruple_in_%": 0.1}], "against_VASP": {"about": "How close VASP's PAW files can come. These are other runs than those above: r²SCAN without spin and with Fermi smearing of 0.3 eV, for the pair and its atoms, so that both codes treat spin and occupations alike. The values are free energies. VASP had its PBE-made files, a cubic box of 11 Å and the stated cutoff. Its error is against PySCF with all electrons, and includes those of its frozen cores, its overlapping spheres, its cutoff and its box, and that of PySCF's basis. The box's reached 3.5% in tests with Cs, at 3 eV. VASP's error is given as a percentage only where the all-electron repulsion is over 3 eV. A null is a run that didn't converge or finish, as VASP's may not where its spheres overlap far.", "values": [{"distance_Å": 0.6, "all_electrons_eV": 185.7, "VASP_eV": {"F and Al at 400 eV": 104.6, "F_h_GW and Al_sv_GW at 900 eV": null}, "error_in_%": {"F and Al at 400 eV": -43.7}}, {"distance_Å": 0.7, "all_electrons_eV": 122.2, "VASP_eV": {"F and Al at 400 eV": 67.87, "F_h_GW and Al_sv_GW at 900 eV": null}, "error_in_%": {"F and Al at 400 eV": -44.5}}, {"distance_Å": 0.8, "all_electrons_eV": 75.88, "VASP_eV": {"F and Al at 400 eV": 44.39, "F_h_GW and Al_sv_GW at 900 eV": 55.15}, "error_in_%": {"F and Al at 400 eV": -41.5, "F_h_GW and Al_sv_GW at 900 eV": -27.3}}, {"distance_Å": 0.9, "all_electrons_eV": 41.24, "VASP_eV": {"F and Al at 400 eV": 27.45, "F_h_GW and Al_sv_GW at 900 eV": 38.86}, "error_in_%": {"F and Al at 400 eV": -33.4, "F_h_GW and Al_sv_GW at 900 eV": -5.8}}, {"distance_Å": 1.0, "all_electrons_eV": 20.03, "VASP_eV": {"F and Al at 400 eV": 14.95, "F_h_GW and Al_sv_GW at 900 eV": 20.31}, "error_in_%": {"F and Al at 400 eV": -25.3, "F_h_GW and Al_sv_GW at 900 eV": 1.4}}, {"distance_Å": 1.1, "all_electrons_eV": 7.593, "VASP_eV": {"F and Al at 400 eV": 6.126, "F_h_GW and Al_sv_GW at 900 eV": 8.026}, "error_in_%": {"F and Al at 400 eV": -19.3, "F_h_GW and Al_sv_GW at 900 eV": 5.7}}, {"distance_Å": 1.2, "all_electrons_eV": 0.443, "VASP_eV": {"F and Al at 400 eV": 0.203, "F_h_GW and Al_sv_GW at 900 eV": 0.732}}, {"distance_Å": 1.3, "all_electrons_eV": -3.566, "VASP_eV": {"F and Al at 400 eV": -3.511, "F_h_GW and Al_sv_GW at 900 eV": -3.397}}, {"distance_Å": 1.4, "all_electrons_eV": -5.713, "VASP_eV": {"F and Al at 400 eV": -5.647, "F_h_GW and Al_sv_GW at 900 eV": -5.616}}, {"distance_Å": 1.5, "all_electrons_eV": -6.763, "VASP_eV": {"F and Al at 400 eV": -6.734, "F_h_GW and Al_sv_GW at 900 eV": -6.716}}, {"distance_Å": 1.6, "all_electrons_eV": -7.17, "VASP_eV": {"F and Al at 400 eV": -7.165, "F_h_GW and Al_sv_GW at 900 eV": -7.147}}, {"distance_Å": 1.8, "all_electrons_eV": -7.031, "VASP_eV": {"F and Al at 400 eV": -7.039, "F_h_GW and Al_sv_GW at 900 eV": -7.024}}]}, "run_times": ["a free atom's levels in PySCF, in r²SCAN and then Hartree–Fock, to choose its frozen core, 2 runs (1 atoms): 2 to 3 s each on 16 vCPUs (AMD EPYC).", "all-electron runs of a free atom in PySCF: a search of its configurations in r²SCAN, and then LDA, PBE0, ωB97M-V, Hartree–Fock, MP2 and CCSD(T), 2 runs (1 atoms): 5 to 30 s each on 16 vCPUs (AMD EPYC).", "all-electron runs of the pair at each distance in PySCF: a search of its configurations in r²SCAN, and then LDA, PBE0, ωB97M-V, Hartree–Fock, MP2 and CCSD(T) (2 atoms): 1,316 s on 16 vCPUs (AMD EPYC).", "a search of the pair's configurations, in all-electron Hartree–Fock in PySCF (2 atoms): 27 s on 16 vCPUs (AMD EPYC).", "all-electron r²SCAN single points without spin in PySCF, of the pair and its atoms (2 atoms): 31 s on 16 vCPUs (AMD EPYC)."]}